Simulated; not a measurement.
{"formula": "Ca2Co2O5", "space_group": "P2/c", "property": "Bader charges", "method": {"name": "r²SCAN+U (U = 2.3 eV on Co), with Bader's analysis of the density", "program": "our DFT code", "known_error": "In our tests on over 100 crystals, our DFT code's and VASP's mean charges of an element differed by 0.01 e in the median, and by about 0.3 e at most, in perchlorates, where our DFT code's match a calculation with all the electrons."}, "notes": ["Sites are numbered by element in the order of the structure's list, and are given only where an element's atoms differ by 0.05 e or more.", "A Bader charge is not an oxidation state: in a salt it's usually smaller, and in an alloy it also counts how the atoms share the space.", "Our own script averages the atoms' charges, and gives any maximum of the density on a bond between two like atoms of a non-metal or metalloid to those atoms.", "The remaining notes are on the crystal's structure and ground state.", "A non-collinear magnetic order, of which none was calculated, may be lower.", "In our tests on oxides, the gap in r²SCAN with a U missed measured ones by 0.5 eV on average, and was about as often too wide as too narrow.", "r²SCAN+U can choose the wrong magnetic order, or give one to a crystal that really has none."], "caution": "The crystal's structure or ground state is in some doubt; see the notes after the results.", "values": {"mean_charges_e": {"Ca": 1.6, "Co": 1.64, "O": -1.29}, "charges_of_unlike_sites_e": {"Co1": 1.7, "Co2": 1.7, "Co3": 1.7, "Co4": 1.71, "Co5": 1.57, "Co6": 1.57, "O1": -1.3, "O2": -1.32, "O3": -1.27, "O4": -1.28, "O5": -1.3, "O6": -1.31, "O7": -1.27, "O8": -1.27, "O9": -1.32, "O10": -1.3}, "mean_basin_volumes_Å3": {"Ca": 11.6, "Co": 8.8, "O": 13.7}}, "structure": {"cell": {"a": 14.811, "b": 5.333, "c": 11.049, "beta": 90.05}, "sites": [["Ca", "4g", 0.1086, 0.0202, 0.2403], ["Ca", "4g", 0.1092, 0.486, 0.0096], ["Ca", "4g", 0.3911, 0.0212, 0.2402], ["Ca", "4g", 0.3916, 0.4874, 0.0098], ["Co", "2a", 0, 0, 0], ["Co", "2d", 0.5, 0, 0], ["Co", "2e", 0, 0.5066, 0.25], ["Co", "2f", 0.5, 0.5104, 0.25], ["Co", "4g", 0.2501, 0.4466, 0.7793], ["Co", "4g", 0.2501, 0.0454, 0.4719], ["O", "4g", 0.0113, 0.2308, 0.8737], ["O", "4g", 0.0159, 0.2701, 0.3774], ["O", "4g", 0.1395, 0.4958, 0.2177], ["O", "4g", 0.1405, 0.0247, 0.0328], ["O", "4g", 0.2497, 0.0881, 0.8093], ["O", "4g", 0.2504, 0.4046, 0.4391], ["O", "4g", 0.3606, 0.4965, 0.2177], ["O", "4g", 0.3599, 0.025, 0.0321], ["O", "4g", 0.4844, 0.2639, 0.3754], ["O", "4g", 0.4888, 0.2317, 0.8726]], "relaxed_in": "r²SCAN+U (U = 2.3 eV on Co)", "starting_structure": "a calculated one from the Materials Project"}, "ground_state": {"method": "r²SCAN+U", "program": "our DFT code", "energy_above_hull_meV_per_atom": 61, "magnetic_order": "ferrimagnetic", "kind_of_order_is_decided_in_this_method": false}, "notes_on_the_results": {"notes": ["The remaining notes are on the crystal's structure and ground state.", "The crystal's structure is within 0.1 Å of space group Pbcm.", "The magnetic order is undecided, since the runs disagree on how the lowest states rank. Its opposed Co moments are equal, as in an antiferromagnet, and it counts as ferrimagnetic only because no symmetry relates their sites."]}, "run_times": {"this_property": ["Our DFT code, r²SCAN+U single point with Bader charges (72 atoms, 48 k-points, spin-polarised): 6.1 min on 16 vCPUs (AMD EPYC)."]}}